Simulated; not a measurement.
{"formula": "Hf2CoRh", "space_group": "P4/mmm", "property": "magnetic ground state among collinear orders", "method": {"name": "r²SCAN", "program": "dft", "known_error": "On metals of V to Ni other than oxides and halides in our tests, it told rightly whether a magnet has a net moment or is an antiferromagnet in 82 of 96, made strong magnets' net moments 14% too large on average, and gave moments to 13 of 22 that have no magnetic order. Its competing phases and elements may have used any of our builds. Put on one zero, their energies agreed within 0.13 meV per atom in nine of ten, but about one magnetic run in fifty ended in another state."}, "notes": ["The moments are spins alone, and a site's is that within a sphere whose radius is about 0.4 of its atom's shortest bond.", "The values with spin–orbit coupling rest on a further run, with no atom moved and the spins started along c. All the others leave it out.", "The polarisation is averaged over about 0.1 eV.", "Moments that are too large can reverse the polarisation's sign, as they do in iron.", "r²SCAN puts the magnetic metals Cr, Fe and Co too low in energy beside many of their compounds, so one that has been made can seem unstable, most of all where that element is among its competing phases.", "In our tests r²SCAN made most magnetic metals' net moments too large, a few by over half. A weak moment can be several times too large, and even a large one may not be real."], "caution": "Some of these results are doubtful; see the notes after them.", "values": {"magnetic_order": "ferromagnetic", "kind_of_order_is_decided_in_this_method": true, "net_moment_μB_per_formula_unit": 1.49, "magnetisation_T": 0.26, "site_moments_μB": {"Hf": -0.05, "Co": 1.6, "Rh": 0.22}, "spin_polarisation_at_fermi_level_percent": 37, "with_spin_orbit": {"sizes_of_spin_moments_μB": {"Co": 1.6, "Rh": 0.21}, "net_spin_moment_μB_per_formula_unit": 1.49}, "without_it_on_the_same_k_points": {"sizes_of_spin_moments_μB": {"Co": 1.6, "Rh": 0.21}, "net_spin_moment_μB_per_formula_unit": 1.48}, "list_of_orders": [{"order": "parallel spins", "energy_meV_per_magnetic_atom": 0}, {"order": "spins opposed in none of the Co–Co pairs at 3.26 Å and 1/4 at 4.53 Å", "energy_meV_per_magnetic_atom": 31}, {"order": "spins opposed in none of the Co–Co pairs at 3.26 Å and all at 4.53 Å", "energy_meV_per_magnetic_atom": 33}, {"order": "spins opposed in half of the Co–Co pairs at 3.26 Å and none at 4.53 Å", "energy_meV_per_magnetic_atom": 34}, {"order": "spins opposed in all of the Co–Co pairs at 3.26 Å and half at 4.53 Å", "energy_meV_per_magnetic_atom": 70}]}, "structure": {"cell": {"a": 4.533, "c": 3.249}, "sites": [["Hf", "2e", 0, 0.5, 0.5], ["Co", "1a", 0, 0, 0], ["Rh", "1c", 0.5, 0.5, 0]], "relaxed_in": "r²SCAN", "starting_structure": "a calculated one from the Alexandria database"}, "ground_state": {"method": "r²SCAN", "program": "dft", "energy_above_hull_meV_per_atom": 38}, "notes_on_the_results": {"notes": ["By their coarse meshes of k-points, the list's energies can be several meV off.", "This is the lowest state found from 11 collinear starts. The list's distances and energies, per Co, are from rougher runs with fewer k-points, on the structure relaxed from parallel spins. With the two compared states relaxed and with the full k-points, the best other state of short period (spins opposed in none of the pairs at 3.26 Å and all at 4.53 Å) lies 36 meV per Co higher. An order that turns over less often, as with two layers up and two down, or unevenly, as with one spin in four, lies closer to parallel spins, at +31 meV per Co in the rougher runs, but isn't counted as the best other state. At least one more order whose period is longer than the shortest in its direction lies closer too, and isn't counted either. The list leaves out further states, from +38 up."]}}